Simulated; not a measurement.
{"formula": "BN", "space_group": "P6_3/mmc", "property": "surface energy and band edges", "of": {"face": "(0 0 0 1)", "termination": "BN, with BN at 3.29 Å beneath it as cut"}, "method": {"name": "r²SCAN+rVV10 on a slab, with HSE06 for the band edges that are marked so", "program": "dft", "known_error": "In our tests on ten faces, ionisation energies were on average 0.4 eV off in HSE06 and 0.8 in r²SCAN, and up to 1.1 and 1.7 too low (MgO), and seven faces' affinities 0.3 and 0.4 eV off on average, and up to 0.9 and 1.2; the surface energy is untested."}, "notes": ["Layers, chains or molecules can stay where the learned potential left them, with forces under the limit, so the outer atoms' moves are unsure.", "The cut breaks no bond between nearest neighbours.", "The slab is bare and stoichiometric. A learned potential (PET-OMat) chose its cut and starting positions, from which r²SCAN+rVV10 relaxed it, with its middle held. A reconstruction may have been missed.", "The remaining notes are on the crystal's structure and ground state.", "A crystal with this formula and space group has been made, but this one began from another, predicted structure, and needn't have the same arrangement of atoms.", "The gap in r²SCAN+rVV10 is typically 20 to 30% too narrow, by our tests."], "values": {"surface_energy_J_per_m2": 0.2, "cleavage_energy_meV_per_A2": 25.1, "ionisation_energy_eV": 6.09, "electron_affinity_eV": 1.98, "ionisation_energy_hse06_eV": 6.61, "electron_affinity_hse06_eV": 1.74, "gap_at_face_eV": 4.11, "tensile_surface_stress_averaged_over_directions_N_per_m": 0.0, "outer_atoms_move_out_from_slab_middle_A": {"B": 0.01, "N": 0.01}}, "measured": ["Measured on BN (cubic, F-43m): electron affinity -0.3 eV."], "structure": {"cell": {"a": 2.5, "c": 6.587}, "sites": [["B", "2b", 0, 0, 0.25], ["N", "2c", "1/3", "2/3", 0.25]], "relaxed_in": "r²SCAN+rVV10", "starting_structure": "a calculated one from the Alexandria database", "slab": {"atoms": 12, "thickness_A": 19.8, "surface_cell": {"a": 2.5, "b": 2.5, "gamma": 120.0}}}, "ground_state": {"method": "r²SCAN+rVV10", "program": "dft", "energy_above_hull_meV_per_atom": 0, "magnetic_order": "none"}, "run_times": {"this_property": ["The learned potential PET-OMat, first guess at the structure, which DFT may not use (4 atoms): 8 s on 4 vCPUs (Intel Xeon).", "The learned potential PET-OMat, screening and relaxations of candidate slabs (at most 128 atoms, 12 faces): 6.1 min on 16 vCPUs (AMD EPYC).", "r²SCAN+rVV10 relaxation in a fixed cell, 2 runs (49 k-points, cell with vacuum): 6 s (8 atoms, 4 steps) and 7 s (12 atoms, 2 steps) on 4 vCPUs (AMD EPYC).", "r²SCAN+rVV10 single point, 4 runs: from 4 s (8 atoms, 81 k-points, cell with vacuum) to 5 s (8 atoms, 25 k-points, cell with vacuum) on 4 vCPUs (AMD EPYC), summing to 18 s.", "r²SCAN+rVV10 single point with band energies, 3 runs: from 3 s (4 atoms, 192 k-points, bands at 1 k-point) to 8 s (12 atoms, 81 k-points, bands at 32 k-points, cell with vacuum) on 4 vCPUs (AMD EPYC), summing to 15 s.", "HSE06 single point with band energies (4 atoms, 192 k-points, bands at 5 k-points): 5 s on 16 vCPUs (AMD EPYC).", "HSE06 single point (8 atoms, 25 k-points, cell with vacuum): 4 s on 16 vCPUs (AMD EPYC).", "Together these used 1.7 vCPU-hours."]}}